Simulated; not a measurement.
{"formula": "CsCd4As3", "space_group": "P4/mmm", "property": "phonon spectrum", "method": {"name": "harmonic phonons by finite displacements in r²SCAN+rVV10", "program": "The DFT code for the forces and phonopy 4.13 for the interpolation, with our own scripts for the force constants and sums", "known_error": "In our tests of r²SCAN on insulators without moments, the highest optical frequency at Γ, without any longitudinal shift, was typically 1.3% from the measured one (91 crystals) and the entropy at 298 K 1.2% (62), with nine in ten within about 6 and 4%, but one soft polar mode was 30% too low."}, "notes": ["The force constants are from frozen waves at 6 distinct wavevectors, on a superlattice that is at least 8 Å across.", "The LO–TO splitting is from Born charges and ε∞ found by perturbation theory with r²SCAN.", "The optical frequencies at Γ are without the shift of the longitudinal modes.", "On a superlattice under 10 Å across the displacements may be off by 5% or more, since it has few of the long waves on which they rest.", "The sums over the modes are given whether or not the crystal survives to each temperature, and leave out anharmonicity and thermal expansion.", "An instability between the calculated wavevectors could be missed, as could a weak one to a uniform strain.", "The Debye temperature is that of a Debye spectrum with the same mean frequency, and can lie far from the usual one, which rests on the sound waves.", "The dispersion's lines are in the reciprocal axes of the conventional cell, and run from Γ up to the wave that doubles the primitive cell. A point with * is interpolated, which is least sure for the lowest branches, and can make a real mode imaginary. At ζ = 0 the longitudinal modes have their shift for that direction. On a superlattice under 10 Å across, a low mode with * can be off by half or more, as one was in our test of HfVGe."], "caution": "The crystal's structure or ground state is in some doubt; see the notes after the results.", "values": {"has_imaginary_modes": false, "highest_frequency_cm-1": 192, "optical_frequencies_at_gamma_cm-1": [42, 42, 43, 43, 58, 58, 61, 68, 85, 90, 90, 92, 106, 106, 167, 167, 169, 169, 169, 178, 187], "highest_longitudinal_frequency_at_gamma_cm-1": 191, "frequencies_at_zone_boundary_cm-1": {"Z": [19, 19, 30, 30, 31, 52, 52, 56, 56, 56, 68, 90, 90, 91, 92, 106, 106, 167, 167, 169, 169, 171, 186, 192], "X": [30, 34, 41, 42, 49, 50, 56, 63, 67, 72, 75, 90, 95, 105, 106, 111, 147, 158, 164, 165, 175, 178, 181, 182], "R": [33, 40, 41, 43, 48, 49, 52, 56, 65, 75, 80, 90, 95, 104, 108, 111, 149, 156, 164, 165, 175, 177, 181, 182], "M": [37, 39, 39, 50, 54, 54, 55, 55, 58, 76, 82, 90, 90, 106, 133, 147, 147, 160, 165, 165, 169, 169, 190, 192], "A": [37, 39, 39, 51, 53, 53, 56, 56, 58, 78, 83, 90, 90, 105, 132, 147, 147, 160, 165, 165, 169, 169, 190, 192]}, "dispersion_cm-1": {"(ζ, 0, 0)": {"ζ = 0": [0, 0, 0, 42, 42, 43, 44, 58, 59, 61, 68, 85, 90, 90, 92, 106, 139, 167, 167, 169, 169, 178, 187, 188], "ζ = 1/8*": [14, 16, 29, 43, 44, 45, 47, 58, 63, 67, 68, 86, 90, 90, 91, 107, 142, 164, 167, 168, 169, 180, 183, 190], "ζ = 1/4*": [26, 30, 43, 43, 44, 49, 51, 58, 64, 76, 76, 88, 89, 93, 94, 109, 149, 157, 166, 167, 170, 178, 182, 189], "ζ = 3/8*": [31, 37, 39, 43, 46, 50, 57, 60, 65, 75, 76, 89, 93, 101, 101, 110, 150, 155, 164, 166, 172, 176, 182, 185], "ζ = 1/2": [30, 34, 41, 42, 49, 50, 56, 63, 67, 72, 75, 90, 95, 105, 106, 111, 147, 158, 164, 165, 175, 178, 181, 182]}, "(ζ, ζ, 0)": {"ζ = 0": [0, 0, 0, 42, 42, 43, 44, 58, 59, 61, 68, 85, 90, 90, 92, 106, 139, 167, 167, 169, 169, 178, 187, 188], "ζ = 1/8*": [21, 24, 40, 43, 47, 48, 48, 63, 65, 66, 68, 79, 87, 88, 94, 117, 143, 162, 166, 167, 169, 180, 181, 190], "ζ = 1/4*": [38, 42, 44, 50, 51, 52, 56, 59, 59, 77, 82, 83, 87, 95, 103, 129, 148, 156, 164, 165, 168, 171, 187, 191], "ζ = 3/8*": [41, 44, 46, 50, 50, 53, 54, 54, 59, 79, 87, 88, 90, 99, 123, 142, 149, 157, 165, 166, 167, 169, 190, 192], "ζ = 1/2": [37, 39, 39, 50, 54, 54, 55, 55, 58, 76, 82, 90, 90, 106, 133, 147, 147, 160, 165, 165, 169, 169, 190, 192]}, "(0, 0, ζ)": {"ζ = 0": [0, 0, 0, 42, 42, 43, 43, 58, 58, 68, 73, 85, 90, 90, 92, 106, 106, 167, 167, 169, 169, 170, 187, 191], "ζ = 1/8*": [6, 6, 10, 39, 39, 46, 46, 58, 58, 68, 70, 86, 90, 90, 92, 106, 106, 167, 167, 169, 169, 170, 187, 191], "ζ = 1/4*": [12, 12, 20, 35, 35, 49, 49, 57, 57, 65, 68, 89, 90, 90, 92, 106, 106, 167, 167, 169, 169, 170, 186, 192], "ζ = 3/8*": [16, 16, 28, 32, 32, 51, 51, 56, 56, 59, 68, 90, 90, 91, 92, 106, 106, 167, 167, 169, 169, 171, 186, 192], "ζ = 1/2": [19, 19, 30, 30, 31, 52, 52, 56, 56, 56, 68, 90, 90, 91, 92, 106, 106, 167, 167, 169, 169, 171, 186, 192]}}, "density_of_states": {"bin_width_cm-1": 10, "percent_of_modes": [0, 1, 2, 5, 11, 15, 6, 5, 7, 7, 3, 2, 1, 1, 3, 5, 12, 5, 6, 2]}, "mean_frequency_cm-1": 102, "mean_frequency_by_element_cm-1": {"Cs": 51, "Cd": 90, "As": 135}, "debye_temperature_of_the_mean_frequency_K": 195, "widest_gap_cm-1": 0, "zero_point_energy_meV_per_atom": 18.9, "vibrational_free_energy_meV_per_atom": {"50 K": 17, "100 K": 9, "200 K": -23, "298 K": -66, "600 K": -242, "1000 K": -536}, "vibrational_entropy_J_per_K_mol_atoms": {"50 K": 9.8, "100 K": 21.8, "200 K": 37.2, "298 K": 46.8, "600 K": 64.0, "1000 K": 76.7}, "isochoric_heat_capacity_J_per_K_mol_atoms": {"50 K": 13.7, "100 K": 20.4, "200 K": 23.6, "298 K": 24.3, "600 K": 24.8, "1000 K": 24.9}, "isochoric_specific_heat_at_298_K_J_per_g_K": 0.241, "mean_on_site_force_constant_N_per_m": {"Cs": 21, "Cd": 67, "As": 91}, "rms_displacement_along_one_axis_at_298_K_Å": {"Cs": 0.16, "Cd": 0.135, "As": 0.123}, "rms_displacement_along_one_axis_at_0_K_Å": {"Cs": 0.052, "Cd": 0.047, "As": 0.047}, "rms_displacement_by_axis_at_298_K_Å": {"Cs": {"c": 0.154, "perpendicular to c": 0.164}, "Cd": {"c": 0.159, "perpendicular to c": 0.122}, "As": {"c": 0.123, "perpendicular to c": 0.124}}}, "structure": {"cell": {"a": 4.498, "c": 10.788}, "sites": [["Cs", "1a", 0, 0, 0], ["Cd", "4i", 0, 0.5, 0.3365], ["As", "1b", 0, 0, 0.5], ["As", "2h", 0.5, 0.5, 0.1981]], "relaxed_in": "r²SCAN+rVV10", "starting_structure": "a measured one from the Crystallography Open Database"}, "ground_state": {"method": "r²SCAN+rVV10", "program": "dft", "energy_above_hull_meV_per_atom": 0, "magnetic_order": "none"}, "notes_on_the_results": {"notes": ["The zone's boundary is listed only where a wave doubles the cell. The softest mode there has 69% of its kinetic energy on Cd and 31% on As, and moves the atoms mostly perpendicular to c. As moves furthest.", "The spectrum has no gap wider than 6 cm⁻¹.", "The remaining notes are on the crystal's structure and ground state.", "An estimate puts this formula's other structure higher. It rests on a stored DFT result in the DFT code's r²SCAN, shifted by a fit to the scale of the DFT code's r²SCAN+rVV10. Only the shift depends on a structure that a learned potential relaxed.", "At its size, the gap in r²SCAN+rVV10 is typically 20 to 40% too narrow, by our tests, and can be under half the real one."]}, "run_times": {"this_property": ["r²SCAN+rVV10 single point (8 atoms, 256 k-points): 12 s on 4 vCPUs (AMD EPYC).", "r²SCAN+rVV10 single point, 25 runs: from 14 s (8 atoms, 256 k-points) to 43 s (16 atoms, 128 k-points) on 16 vCPUs (AMD EPYC), summing to 12 min.", "r²SCAN DFPT permittivity and Born charges with their ground state (8 atoms, 196 k-points, 768-point k-mesh for the density and further k-points of its own for the field's response): 40 s on 16 vCPUs (AMD EPYC).", "phonopy, phonon spectrum and thermal properties from given force constants (8 atoms): 1 s on 4 vCPUs (AMD EPYC).", "phonopy, phonon density of states from given force constants (8 atoms): 2 s on 4 vCPUs (Intel Xeon).", "phonopy, phonon dispersion from given force constants (8 atoms): 2 s on 4 vCPUs (Intel Xeon).", "Together these used 3.4 vCPU-hours."]}}